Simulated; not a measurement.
{"film": "amorphous InGaZnO₄ of low density (5.53 g/cm³)", "defect": "one added H", "method": "Plane-wave PAW DFT in VASP 6.6.1, with the potentials In_d, Ga_d_GW, Zn, O and H, at 450 eV, in a periodic amorphous cell of about 72 metal atoms, made self-consistent at the one k-point (¼, ¼, ¼). Each run begins with a rough one in PBEsol, which in a charged cell gives a BRMIX warning, as it starts from neutral atoms. Every run is a single point at a structure that r²SCAN relaxed in our DFT code, in a cell that a learned potential had quenched. A defect's structure is a minimum from a search about one site. It needn't be the lowest there, nor its charge the stable one. The cell has one defect for about 100 O, and a uniform background cancels any charge. Its O are matched to the perfect film's by the least movement, which also names any vacant site, and a distance from the defect is from the nearest of that site and its H. r²SCAN and LAK are meta-GGAs, and HSE06 is a screened hybrid. A shift is a core electron's binding energy, as XPS sees it, less its element's mean in the perfect cell. An initial-state shift has no hole, and is that of the depth of r²SCAN's 1s level, for the metals too. A shift with the hole comes from the cost in total energy of taking an electron from one atom's O 1s, In 3d, Ga 2p or Zn 2p shell and out of the cell, while the valence electrons relax, without spin, and the atoms and the other core electrons are held. That cost less the 1s level's depth is set against its mean over eight O, or two atoms of that metal, drawn at random from the perfect cell, and the difference is added to the initial-state shift. A defect's cell is aligned with the perfect one on the levels of the half of the atoms that lie furthest from the defect. The atoms described are any hydroxyl's O, the nearest metal to any H on metal and, where electrons are trapped, the nearby metal or pair of metals whose spheres gain most s electrons in r²SCAN. Beside an H, those must also match the metals that hold the electrons in our DFT code. If that leaves no O or no metal, the most changed one is added, which is that within 4 Å whose 1s level the defect moves most, up or down. In, Ga and Zn count as bonded to O within 2.65, 2.35 and 2.5 Å, and to H within 2.45, 2.2 and 2.25, and H to O within 1.3.", "film's_making": "The film is modelled by 8 cubic, periodic and stoichiometric cells of 168 atoms, with no surface and no hydrogen of their own. A learned potential cooled each from a melt, at 10 K/ps from 1,900 to 700 K, in a swollen box that it then released, which left it less dense, with wider voids. r²SCAN relaxed the cells to zero pressure, though a cube keeps a shear stress of about 1 GPa, and aged them: it put a vacancy (neutral, and +2) or a proton at each O, or a hydride beside each metal atom, relaxed, undid that and relaxed again, and kept any form that was over 0.04 eV lower with no O–O or metal–metal bond. A wider search can still find lower ones. A sputtered or ALD film isn't made so, and its structure may differ.", "known_errors": "An initial-state shift can have the wrong sign beside a defect: in our first 450 or so defects, r²SCAN's hole added 0.4 to 1.0 eV at a hydroxyl, and took 0.3 to 1.0 eV from a metal with trapped electrons, 0.2 ± 0.1 from a hydride's metal and 0.1 ± 0.2 from an O beside a vacancy. Beside a charged defect that was alone, with no free carriers, the shifts would be roughly 0.2 eV higher for each positive charge and lower for each negative one, which can be 100% of them, and that isn't added. The few drawn atoms leave the zero of the shifts with a hole unsure by about 0.04 eV, or 8% of a shift of 0.5 eV. In five defects' cells, a cutoff of 600 eV or four k-points moved r²SCAN's shifts by at most 0.01 eV, or 2% of their mean size. Between gases, such shifts were within about 5% of those of PySCF with all electrons, though each metal had only two or three gases. No larger cell was tried, and no second code has repeated a film.", "lab_check": "Against hydroxyls' measured O 1s shifts in eight crystalline hydroxides and oxyhydroxides, r²SCAN's were 14% (0.16 eV) off on average, mostly too small, which passes our bar of 25%. LAK's and HSE06's were 12% off. In amorphous InGaZnO₄, ZnGa₂O₄ and ZnAl₂O₄, seven separations of O 1s from a metal's line, less the same in that metal's own oxide, were 92% (0.23 eV) off in r²SCAN, which misses that bar, though the sources themselves scatter by 0.1 to 0.3 eV. The shifts of metal–metal bonds in GaSe and InSe had the right sign and were 33% too small, but are too few for a test. No shift at a vacancy or a hydride was checked.", "series": "XPS shifts: added H atoms in amorphous InGaZnO₄ of low density (5.53 g/cm³)", "cell": {"name": "cell 5, site 166, from a later search", "atoms_with_no_defect": "In24 Ga24 Zn24 O96", "side_Å": 13.09, "film's_density_g/cm³": 5.53}, "charge": "+1", "hydrogen_is": "a hydroxyl", "atoms_within_4_Å_of_the_defect_or_described_below,_by_their_numbers_in_this_cell,_xyz_in_Å": "H 168: 0.00 0.00 0.00; O 97: -0.11 -0.94 -0.24; O 100: -0.51 2.12 0.31; Zn 53: -2.04 -1.20 -0.44; O 110: 2.36 -0.60 0.48; Ga 36: 1.55 -2.24 -0.24; Zn 59: 1.39 -1.00 2.16; Ga 25: 2.54 0.64 -0.99; O 144: -2.77 0.40 0.57; Zn 68: 0.15 -1.39 -2.58; O 156: 1.77 -0.21 -2.47; O 75: -1.63 -0.74 -2.55; Ga 24: -2.34 2.12 0.11; O 166: -0.26 -0.91 3.13; O 159: 2.30 2.42 -0.77; O 112: 1.23 -2.93 1.44; Zn 64: -1.46 1.18 -2.95; O 104: 0.62 -3.11 -1.61; In 18: 0.45 3.39 -1.08; O 153: 0.06 2.39 -2.83; O 77: -1.84 -3.21 0.35; In 0: 0.39 3.09 2.14; O 163: 2.28 2.24 2.13; Zn 57: -1.17 0.70 3.59; O 102: -2.81 2.16 -1.76", "atoms": [{"line": "O 1s of atom 97", "is": "a hydroxyl's O", "neighbours_(and_how_many_O_each_metal_has)": "Zn at 1.96 Å (5 O), Ga at 2.10 Å (5 O), Zn at 2.40 Å (5 O); H at 0.973 Å", "from_the_defect_Å": 0.97, "in_the_perfect_film": "Zn at 1.93 Å (5 O), Zn at 1.95 Å (5 O), Ga at 1.98 Å (5 O), Zn at 2.36 Å (5 O)", "moved_from_there_Å": 0.16, "initial-state_shift_in_r²SCAN_eV": 0.32, "of_which_the_change_from_the_perfect_film_eV": 1.04, "shift_with_the_hole_eV": {"r²SCAN": 0.91, "LAK": 1.01, "HSE06": 0.9}}, {"line": "Ga 2p of atom 36", "is": "the most changed metal within 4 Å", "neighbours": "O at 1.85, 1.87, 1.91, 1.97 and 2.10 Å; nearest metal Zn at 2.71 Å", "from_the_defect_Å": 2.73, "in_the_perfect_film": "O at 1.83, 1.93, 1.94, 1.96 and 1.98 Å; nearest metal Zn at 2.78 Å", "moved_from_there_Å": 0.12, "initial-state_shift_in_r²SCAN_eV": 0.22, "of_which_the_change_from_the_perfect_film_eV": 0.57, "shift_with_the_hole_eV": {"r²SCAN": 0.12, "LAK": 0.17, "HSE06": 0.12}}], "other_atoms_within_4_Å": {"columns": "the atom (and its neighbours), its distance from the defect in Å, its initial-state shift in r²SCAN, and the change in that from the perfect film, in eV", "rows": ["O 100 (In2Ga, was In2GaZn) 2.20 -0.19 0.04", "Zn 53 (5 O) 2.41 -0.02 0.27", "O 110 (InGa2Zn) 2.48 0.56 0.41", "Zn 59 (4 O, was 5 O) 2.76 0.24 0.10", "Ga 25 (4 O) 2.80 0.15 0.05", "O 144 (Ga2Zn) 2.85 0.39 0.08", "Zn 68 (5 O) 2.93 0.26 0.20", "O 156 (Ga2Zn2) 3.04 0.40 -0.05", "O 75 (InZn3) 3.12 0.36 0.12", "Ga 24 (4 O) 3.16 0.16 0.03", "O 166 (GaZn2, was GaZn3) 3.27 0.07 -0.29", "O 159 (InGaZn) 3.42 -0.10 -0.23", "O 112 (GaZn3) 3.49 0.01 0.49", "Zn 64 (4 O) 3.49 -0.15 0.06", "O 104 (GaZn3) 3.55 0.38 0.43", "In 18 (6 O) 3.59 -0.36 -0.04", "O 153 (InZn3) 3.71 -0.29 0.05", "O 77 (InZn3) 3.72 0.69 0.27", "In 0 (5 O) 3.78 0.13 0.18", "O 163 (InGaZn) 3.84 0.19 0.03", "Zn 57 (4 O) 3.84 0.40 -0.04", "O 102 (InGa2Zn) 3.95 0.70 0.04"]}, "initial-state_shifts_in_r²SCAN_of_the_cell's_95_O_other_than_a_hydroxyl's": {"mean_change_from_the_perfect_film_of_the_13_within_4_Å_eV": 0.11, "greatest_eV": {"here": 0.86, "at_the_same_sites_in_the_perfect_film": 0.98}, "number_over_+0.8_eV": {"here": 2, "at_the_same_sites_in_the_perfect_film": 4}}, "rough_addition_to_the_shifts_beside_the_defect_if_it_were_alone,_with_no_background_or_free_carriers,_as_a_point_charge_in_the_film's_calculated_static_permittivity_eV": 0.23, "mean_seconds_for_one_hole_on_16_vCPUs,_with_the_last_two_starting_from_r²SCAN's_orbitals": {"the start in PBEsol": 254, "r²SCAN": 506, "LAK": 431, "HSE06": 2408}, "run_times": ["r²SCAN ground state, with core levels and field gradients, in VASP, 2 runs (168 to 169 atoms): 653 to 672 s each on 16 vCPUs (AMD EPYC, Intel Xeon).", "single points with a core hole in r²SCAN, then LAK, then HSE06, in VASP, 2 runs (169 atoms): 3,081 to 4,120 s each on 16 vCPUs (Intel Xeon).", "LAK ground state, with core levels and field gradients, in VASP (169 atoms): 625 s on 16 vCPUs (Intel Xeon).", "HSE06 ground state, with core levels and field gradients, in VASP (169 atoms): 2,885 s on 16 vCPUs (AMD EPYC)."]}